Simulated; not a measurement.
{"formula": "EuSc2Te4", "space_group": "P2/m", "property": "band gap", "method": {"name": "HSE06, without phonons or spin–orbit coupling", "program": "our DFT code", "known_error": "In our tests on three rock-salt chalcogenides of divalent europium, HSE06's gap was 1 to 1.5 eV narrower than the measured one, and we have no test on its other compounds."}, "notes": ["With divalent europium this gap depends on the code: VASP's is usually about 0.3 eV narrower than our DFT code's.", "Spin–orbit coupling, which is left out, may narrow or close this gap.", "In our tests on 257 tellurides, it took 0.2 eV off the gap in the median, and up to 0.6.", "HSE06 with spin–orbit coupling isn't set up here for magnets.", "The remaining notes are on the crystal's structure and ground state.", "r²SCAN can make the volume of a compound of divalent Eu 5% too small."], "caution": "The crystal's structure or ground state is in some doubt; see the notes after the results.", "values": {"band_gap_eV": 0.51, "gap_type": "direct", "valence_top_at": "Γ", "conduction_bottom_at": "Γ", "least_direct_gap_eV": 0.51, "band_gap_with_spin_orbit_eV": null}, "structure": {"cell": {"a": 7.205, "b": 4.237, "c": 7.737, "beta": 107.68}, "sites": [["Eu", "1a", 0, 0, 0], ["Sc", "1f", 0, 0.5, 0.5], ["Sc", "1g", 0.5, 0, 0.5], ["Te", "2m", 0.2452, 0, 0.7228], ["Te", "2n", 0.267, 0.5, 0.2725]], "relaxed_in": "r²SCAN+rVV10", "starting_structure": "a calculated one, made by putting other elements into a structure from the Materials Project or the Crystallography Open Database and relaxing it with the learned potential PET-OMat"}, "ground_state": {"method": "r²SCAN+rVV10", "program": "our DFT code", "energy_above_hull_meV_per_atom": 29, "band_gap_eV": 0.0, "band_gap_with_spin_orbit_eV": 0.0, "magnetic_order": "ferromagnetic", "kind_of_order_is_decided_in_this_method": false}, "notes_on_the_results": {"notes": ["Both edges belong to the majority spin.", "The structure was relaxed as a metal's, since r²SCAN+rVV10 leaves it no gap.", "The remaining notes are on the crystal's structure and ground state.", "The crystal lies 29 meV per atom above another structure of this formula, one built by analogy in space group Pnma.", "The magnetic order is undecided, since the lowest states are too close to rank with confidence.", "r²SCAN puts europium's filled 4f states too high, which often closes a gap, and then makes its magnetic order unreliable. In that functional the crystal's electrons nearly fill whole bands, so the real one may well be a semiconductor.", "Spin–orbit coupling takes the ground state's density of states at the Fermi level from 0.17 to 0.65 per eV per atom. So large a change may come from a sharp peak, and is then unreliable.", "r²SCAN+rVV10 can choose the wrong magnetic order in a metal."]}, "run_times": {"this_property": ["Our DFT code, HSE06 single point with band energies, 3 runs (7 atoms, 72 k-points, spin-polarised): from 28 s to 94 s (both of those: bands at 7 k-points) on 16 vCPUs, summing to 2.5 min.", "Our DFT code, PBEsol+U single point, 2 runs (7 atoms, 12 k-points, spin-polarised): 5 to 7 s each on 4 vCPUs (Intel Xeon).", "Our DFT code, PBEsol+U search for the lowest filling of the orbitals (7 atoms, 12 k-points, spin-polarised, light settings): 16 s on 4 vCPUs (Intel Xeon).", "Together these used 43 vCPU-minutes."]}}